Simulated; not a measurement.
{"formula": "Ba5SnS6", "space_group": "C2/m", "property": "effective masses", "method": {"name": "r²SCAN+rVV10 without spin–orbit coupling or phonons, as the bare bands' conductivity masses, averaged over each edge's carriers at 300 K", "program": "The DFT code and BoltzTraP2 26.3.1", "known_error": "In our tests against HSE06 with spin–orbit coupling, r²SCAN's mean masses were 8% off for the electrons of 12 semiconductors and 13% off for the holes of nine, which were mostly too light."}, "notes": ["A carrier's mass is the harmonic mean over directions.", "The distance to the next band is the least at one k-point, among the states within 0.1 eV of the edge.", "Coordinates of k are in the reciprocal axes of the conventional cell.", "The remaining notes are on the crystal's structure and ground state.", "The gap in r²SCAN+rVV10 is typically 20 to 30% too narrow, by our tests."], "values": {"electron_mass_mₑ": 0.47, "electron_masses_by_direction_mₑ": {"at 18° from a": 0.46, "along b": 0.47, "at 18° from the normal to the ab plane": 0.47}, "electron_density_of_states_mass_mₑ": 1.1, "effective_density_of_conduction_states_at_300_K_per_cm3": 2.9e+19, "conduction_bottom_at": "zone-boundary point k = (0.5, 0.5, −0.5)", "distance_to_the_next_conduction_band_eV": 0.54, "hole_mass_mₑ": 2.4, "hole_masses_by_direction_mₑ": {"at 35° from c": 1.0, "at 35° from the normal to the bc plane": 4.2, "along b": 29}, "hole_density_of_states_mass_mₑ": 5.9, "effective_density_of_valence_states_at_300_K_per_cm3": 3.6e+20, "valence_top_at": "zone-boundary point k = (0, 0, 0.5)", "distance_to_the_next_valence_band_eV": 0.67}, "structure": {"cell": {"a": 7.722, "b": 13.371, "c": 7.716, "beta": 109.48}, "sites": [["Ba", "2a", 0, 0, 0], ["Ba", "4g", 0, 0.3341, 0], ["Ba", "4h", 0, 0.1668, 0.5], ["Sn", "2d", 0, 0.5, 0.5], ["S", "4i", 0.2583, 0, 0.744], ["S", "8j", 0.2431, 0.3384, 0.7445]], "relaxed_in": "r²SCAN+rVV10", "starting_structure": "a calculated one from the Alexandria database"}, "ground_state": {"method": "r²SCAN+rVV10", "program": "dft", "energy_above_hull_meV_per_atom": 55, "magnetic_order": "none"}, "run_times": {"this_property": ["r²SCAN+rVV10 single point with band energies, 6 runs (12 atoms, 3×3×3 k-mesh): from 15 s (bands at 46 k-points) to 35 s (bands at 320 k-points) on 16 vCPUs, summing to 2.8 min.", "BoltzTraP2, band interpolation and Boltzmann transport (12 atoms, 3 bands, 809 irreducible k-points): 33 s on 4 vCPUs (AMD EPYC).", "Together these used 46 vCPU-minutes."]}}